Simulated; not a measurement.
{"formula": "Sc5Ti3N8", "space_group": "R-3m", "property": "thermal expansion", "method": {"name": "the quasi-harmonic approximation to first order (Grüneisen's relation), by finite displacements in r²SCAN", "program": "The DFT code for the forces and stresses, with our own scripts for the phonons and their sums", "known_error": "In our test of r²SCAN on 24 metals, mostly elements, the mean coefficient near 300 K was typically 10% from the measured one, and nine in ten were within 27%, while along an axis r²SCAN and PBEsol differed by up to 7 × 10⁻⁶/K in seven metals, and by 17 in a layered one."}, "notes": ["The phonons are frozen waves at one special wavevector, in a supercell of 32 atoms, with the crystal pulled and pushed by up to 0.8%.", "The modes and the stiffness are kept as at 0 K, so above 300 K a real crystal's coefficient usually rises further than these do.", "The full quasi-harmonic approximation, which lets the crystal soften as it swells and here, as a simplification, takes each frequency as a straight line in the strain, is no surer than the first order.", "In our test, a finer set of wavevectors typically moved the Grüneisen parameter of a group of modes by under 0.1, but by up to 0.4, and its mean frequency by up to 6%.", "The listed modes are at the volume of 0 K, and their Grüneisen parameters are for pressure from all sides. A single mode's is less sure than a group's, above all at a low frequency.", "In a metal the axes are much less sure than their mean.", "Left out are defects, melting and other changes of phase, and any anharmonicity beyond the modes' shift with strain.", "A mean coefficient is over the directions, and at one temperature unless a range is named. The bulk moduli are Reuss's bound. Those at 0 and 300 K are the static lattice's at those temperatures' volumes, so they have only the softening that comes from swelling. The modes are grouped by frequency, and their Grüneisen parameters are weighted by heat capacity. Those, the thermal pressures and any compliances are at the volume of 0 K with zero-point motion, and the mean coefficient is the thermal pressure over three times the modulus there.", "Wavevectors q are in the reciprocal axes of the conventional cell."], "structure": {"cell": {"a": 6.193, "c": 15.229}, "sites": [["Sc", "3a", 0, 0, 0], ["Sc", "3b", 0, 0, 0.5], ["Sc", "9d", 0.5, 0, 0.5], ["Ti", "9e", 0.5, 0, 0], ["N", "6c", 0, 0, 0.2545], ["N", "18h", 0.1632, 0.8368, 0.5868]], "relaxed_in": "r²SCAN", "starting_structure": "a calculated one from the Alexandria database"}, "values": {"mean_linear_expansion_at_300_K_1e-6_per_K": 7.6, "expansion_by_axis_at_300_K_1e-6_per_K": {"a": 7.8, "b": 7.8, "c": 7.2}, "thermal_pressure_by_axis_at_300_K_MPa_per_K": {"a": 5.4, "b": 5.4, "c": 5.3}, "compliances_at_0_K_per_TPa": {"S11 + S12": 1.84, "S13": -0.42, "S33": 2.23}, "mean_linear_expansion_by_temperature_1e-6_per_K": {"100 K": 2.3, "200 K": 5.8, "300 K": 7.6, "400 K": 8.5, "500 K": 9.0, "700 K": 9.4, "1000 K": 9.8, "1300 K": 9.9}, "mean_linear_expansion_from_300_to_1000_K_1e-6_per_K": 9.2, "fully_quasi_harmonic_expansion_at_300_K_1e-6_per_K": 7.9, "electrons_part_of_expansion_1e-6_per_K": 0.1, "mean_gruneisen_parameter_at_300_K": 1.82, "mean_frequency_by_half_of_the_modes_cm-1": {"lower": 266, "upper": 506}, "gruneisen_parameter_by_half_of_the_modes": {"lower": 1.9, "upper": 1.6}, "part_of_mean_expansion_by_half_of_the_modes_1e-6_per_K": {"lower": 4.7, "upper": 2.9}, "thermal_pressure_at_300_K_MPa_per_K": 5.4, "zero_point_swelling_percent_of_volume": 0.77, "volume_at_300_K_Å3_per_atom": 10.66, "density_at_300_K_g_per_cm3": 4.68, "static_bulk_modulus_GPa": 242, "bulk_modulus_at_0_K_GPa": 236, "bulk_modulus_at_300_K_GPa": 233, "heat_capacity_at_constant_pressure_at_300_K_J_per_K_mol_atoms": 19.1, "specific_heat_at_300_K_J_per_g_K": 0.635, "electrons_part_of_heat_capacity_J_per_K_mol_atoms": 0.2, "calculated_wavevectors": [{"at": "q = (0, 1/2, 1)", "modes_as_cm-1_and_gruneisen_parameter": [[158, 4.6], [178, 3.35], [184, 3.33], [192, 2.15], [201, 0.94], [208, 1.23], [208, 0.99], [213, 1.74], [226, 2.58], [233, 2.57], [258, 1.93], [274, 2.6], [277, 1.29], [280, 1.35], [282, 0.81], [290, 1.74], [298, 2.0], [320, 1.73], [320, 1.8], [322, 1.8], [343, 1.52], [365, 1.39], [374, 1.41], [375, 1.41], [439, 2.14], [443, 1.93], [444, 1.86], [445, 1.98], [451, 1.79], [457, 2.03], [458, 1.83], [464, 1.75], [471, 1.73], [481, 1.7], [493, 1.56], [497, 1.58], [501, 1.41], [506, 1.45], [513, 1.58], [535, 1.7], [546, 1.54], [548, 1.47], [551, 1.44], [555, 1.37], [555, 1.55], [566, 1.33], [597, 1.27], [636, 1.2]]}]}, "ground_state": {"method": "r²SCAN", "program": "dft", "energy_above_hull_meV_per_atom": 4, "magnetic_order": "none"}, "notes_on_the_results": {"notes": ["The wavevectors were chosen by the learned potentials PET-OMAD and PET-MAD, which give 6.0 and 6.9 × 10⁻⁶/K for the mean coefficient at 300 K, on structures that the potentials relaxed and DFT didn't. In our tests such a set typically missed a denser one's mean coefficient by 1%, and one time in ten by 4%, and an axis by three times as much.", "No mode at these wavevectors has a negative Grüneisen parameter.", "In DFT the crystal has no imaginary mode at the wavevectors that were calculated for these numbers, near the volume that zero-point motion gives it. The electrons are smeared by 0.25 eV, which can hide an instability that comes from states near the Fermi level. The crystal is stable throughout the zone in the learned potentials PET-OMAD, PET-MAD and PET-OMat, on structures that the potentials relaxed and DFT didn't.", "A separate calculation of its harmonic spectrum, by frozen waves, found no imaginary mode at its own wavevectors."]}, "run_times": {"this_property": ["The learned potential PET-OMAD, relaxation, and quasi-harmonic phonons in supercells (16-atom unit cell): 85 s on 4 vCPUs (Intel Xeon).", "The learned potential PET-MAD, relaxation, and quasi-harmonic phonons in supercells (16-atom unit cell): 1.9 min on 4 vCPUs (Intel Xeon).", "The learned potential PET-OMat, relaxation, and quasi-harmonic phonons in supercells (16-atom unit cell): 87 s on 4 vCPUs (Intel Xeon).", "r²SCAN single point, 16 runs (16 atoms, 6×6×6 k-mesh): 20 to 46 s each on 4 vCPUs (Intel Xeon), summing to 8.6 min.", "r²SCAN single point, 60 runs (32 atoms, 90 k-points): 25 s to 1.7 min each on 16 vCPUs, summing to 62 min.", "Together these used 17 vCPU-hours."]}}